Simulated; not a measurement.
{"molecule": "Hf(CF3)Cl3", "what": "The cross section and rate for the ionisation of trichloro(trifluoromethyl)hafnium by electrons, with its polarisability, in the gas", "formula": "CCl3F3Hf", "ligands": {"CF3": "trifluoromethyl"}, "about": "Each species is calculated as one molecule in vacuum, in its lowest form found. Molecules are chosen to fill series, and some have never been made.", "series": ["The ions of M(CF3)Cl3, in the gas", "The ions of HfCl3X, in the gas", "The ions of Hf(CF3)X3, in the gas", "The ions of Hf(CF3)₄₋ₙClₙ, in the gas"], "method": {"structure": "The lowest form found of the neutral, a singlet, from starts that the learned potential OrbMol-v2 proposed. It was relaxed in ωB97X-D3(BJ), in PySCF.", "cross_section": "The binary-encounter-Bethe (BEB) model of Kim and Rudd (Phys. Rev. A 50, 3954), a formula with no fitted constant, on the binding and kinetic energies of Hartree–Fock orbitals from PySCF 2.15.1. Those are in def2-TZVP. The level with the largest share (98%) of the orbital that ωB97X-D3(BJ)'s ion lacks is moved to ωB97M-V's vertical ionisation energy, as is any that lies above that, and the others keep Hartree–Fock's energies, which are often too deep. The rates depend strongly on those levels, so they're rougher than the peak. It's the total over all the ions that a collision gives, but leaves out excitation followed by autoionisation. Orbitals of like energies are listed together. Atoms beyond Ne have that basis uncontracted, and SBKJC core potentials, after Huo and Kim (Chem. Phys. Lett. 319, 576). Ionisation from those cores is left out.", "on_G₀W₀'s_levels": "The same sum, on ωB97X-D3(BJ)'s orbitals in that basis, with their binding energies from PySCF's G₀W₀ (density-fitted, by analytic continuation), and with no level moved. Each estimates a band of the photoelectron spectrum, without spin–orbit coupling, though beyond about 20 eV a real band often breaks up into satellites. Levels that DFT puts deeper than 40 eV only keep DFT's energies, and are marked so. A level's make-up is Löwdin's, in the free atoms' orbitals.", "dipole_and_polarisability": "ωB97M-V without its VV10 term, in PySCF, with all electrons in x2c-TZVPPall and diffuse functions. The polarisability is the electronic part alone, from the dipole in small static fields."}, "checks_against_measurements": ["On 1 measured peak cross section of a transition metal's compound, BEB on Hartree–Fock's levels is off by 0.30 Å² (2.0%), but that is too few to judge. BEB on G₀W₀'s levels is off by 9.7%.", "The rates, and the cross sections away from the peak, aren't checked.", "On 23 measured first photoelectron bands of transition metals' compounds (mostly closed shells), G₀W₀ is off by a mean of 0.25 eV (2.6%) and at most 0.7 eV, which passes the limit of 5% that was set beforehand. Their deeper levels aren't checked.", "On 16 measured polarisabilities (of hydrides, halides, three metallocenes and OsO4), ωB97M-V is off by a mean of 0.31 Å³ (3.6%), which passes the limit of 6% that was set beforehand, as do its trends. It had no case like this one, so this counts as unchecked."], "doubts": ["Some of these results are doubtful; see the notes after them."], "vertical_ionisation_energy_eV": {"ωB97M-V": 11.37, "PBE0-D3(BJ)": 11.14, "r²SCAN-D4": 10.81, "B2GP-PLYP-D3(BJ)": 11.32}, "Hartree–Fock_orbitals_[binding_eV,kinetic_eV,electrons]": [[13.1, 60.0, 2, "moved to the ionisation energy"], [13.3, 23.6, 2], [13.7, 23.1, 4], [14.2, 22.7, 6], [15.0, 26.0, 4], [15.6, 24.3, 2], [17.6, 94.1, 2], [18.0, 90.6, 4], [19.2, 84.6, 4], [21.7, 65.0, 2], [22.0, 75.4, 4], [26.0, 79.0, 2], [30.1, 15.9, 6], [44.2, 105.5, 4], [46.6, 90.5, 2], [47.8, 43.6, 6], [84.5, 33.2, 2], [312.2, 436.5, 2], [716.6, 1013.4, 6]], "BEB_cross_section_Å²": {"12 eV": 0.04, "15 eV": 0.726, "20 eV": 3.93, "30 eV": 9.06, "50 eV": 13.9, "70 eV": 15.4, "100 eV": 15.6, "200 eV": 13.1, "500 eV": 8.04, "1000 eV": 4.97}, "its_peak": {"eV": 88, "Å²": 15.7}, "BEB_rate_coefficient_for_Maxwellian_electrons_m³_per_s": {"kT = 2 eV": {"value": 1.2e-16, "with_the_methods'_highest_and_lowest_ionisation_energies": [1.2e-16, 1.3e-16]}, "kT = 3 eV": {"value": 1.5e-15, "with_the_methods'_highest_and_lowest_ionisation_energies": [1.5e-15, 1.6e-15]}, "kT = 5 eV": {"value": 1.3e-14, "with_the_methods'_highest_and_lowest_ionisation_energies": [1.3e-14, 1.4e-14]}, "kT = 10 eV": {"value": 8.7e-14, "with_the_methods'_highest_and_lowest_ionisation_energies": [8.7e-14, 8.8e-14]}}, "on_G₀W₀'s_levels": {"G₀W₀_levels_[binding_eV,kinetic_eV,electrons,make-up]": [[11.6, 66.0, 2, "42% F 2p, 22% C 2p"], [12.5, 24.0, 2, "100% Cl 3p"], [12.8, 24.0, 4, "95% Cl 3p"], [13.3, 22.9, 6, "87% Cl 3p"], [13.9, 26.3, 4, "81% Cl 3p"], [14.5, 24.5, 2, "83% Cl 3p"], [15.1, 96.1, 2, "100% F 2p"], [15.7, 90.7, 4, "97% F 2p"], [16.7, 84.9, 4, "99% F 2p"], [19.0, 60.4, 2, "62% F 2p, 28% C 2p"], [19.8, 77.1, 4, "76% F 2p"], [23.1, 83.1, 2, "58% F 2p, 20% F 2s"], [25.3, 15.9, 6, "89% Cl 3s"], [37.7, 106.0, 4, "83% F 2s"], [40.0, 90.6, 2, "70% F 2s"], [43.4, 43.0, 6, "97% Hf 5p", "DFT's"], [75.6, 33.6, 2, "98% Hf 5s", "DFT's"], [285.7, 435.9, 2, "100% C 1s", "DFT's"], [674.8, 1012.8, 6, "100% F 1s", "DFT's"]], "BEB_cross_section_Å²": {"12 eV": 0.023, "15 eV": 1.37, "20 eV": 5.32, "30 eV": 11.3, "50 eV": 16.5, "70 eV": 18.0, "100 eV": 18.0, "200 eV": 14.9, "500 eV": 9.05, "1000 eV": 5.58}, "its_peak": {"eV": 83, "Å²": 18.2}, "BEB_rate_coefficient_for_Maxwellian_electrons_m³_per_s": {"kT = 2 eV": 1.8e-16, "kT = 3 eV": 2.1e-15, "kT = 5 eV": 1.8e-14, "kT = 10 eV": 1.1e-13}, "agreement": "Its first level, at 11.59 eV, is 2% above ωB97M-V's vertical ionisation energy. Its peak is 16% above that on Hartree–Fock's levels, and its rate at kT = 3 eV is 44% above theirs."}, "in_ωB97M-V": {"dipole_moment_D": 2.14, "mean_polarisability_Å³": 14.2}, "atoms_in_ωB97X-D3(BJ)_Å": "Hf 0.000 0.000 0.000; F -0.575 -1.526 -2.594; C -0.386 -1.841 -1.285; F 0.655 -2.715 -1.245; F -1.487 -2.532 -0.891; Cl -1.855 1.351 -0.255; Cl 0.251 -0.780 2.159; Cl 1.927 0.949 -0.848", "notes_on_the_results": {"doubts": ["ωB97M-V probably spreads the hole over the fluorines too widely. For 112 smaller fluorides where r²SCAN is similarly low, its vertical ionisation energy was a median 0.31 eV (2%) below CCSD(T)'s, and mostly 0.1 to 0.5 eV."]}, "run_times": ["ωB97X-D3(BJ) relaxations of a neutral species, with its vibrations, and its single points in four functionals and with spin–orbit coupling, and its ions at that structure, its Hartree–Fock orbitals and its dipole in small fields, in PySCF (8 atoms): 1,054 s on 8 vCPUs (AMD EPYC).", "ωB97X-D3(BJ) single points of a neutral and its cation, with the neutral's Hartree–Fock orbitals and G0W0 levels, in PySCF (8 atoms): 137 s on 8 vCPUs (AMD EPYC)."]}